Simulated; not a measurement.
{"formula": "Ca5Co2Sc2O12", "space_group": "C2", "property": "effective masses", "method": {"name": "r²SCAN+U without spin–orbit coupling or phonons, as the bare bands' conductivity masses, averaged over each edge's carriers at 300 K", "program": "The DFT code and BoltzTraP2 26.3.1"}, "notes": ["A carrier's mass is the harmonic mean over directions.", "The distance to the next band is the least at one k-point, among the states within 0.1 eV of the edge.", "The moments are held in their order, which a real crystal may have lost at 300 K. Another order, even of nearly the same energy, can halve or double a heavy mass.", "These masses can depend strongly on the U, and with the same U two codes differed by a quarter in one of our tests. Real carriers in such a crystal may hop as small polarons, which are left out.", "Coordinates of k are in the reciprocal axes of the conventional cell.", "The remaining notes are on the crystal's structure and ground state.", "In our tests on oxides, the gap in r²SCAN with a U missed measured ones by 0.5 eV on average, and was about as often too wide as too narrow.", "r²SCAN+U can choose the wrong magnetic order, or give one to a crystal that really has none."], "caution": "Some of these results are doubtful; see the notes after them.", "values": {"electron_mass_mₑ": 8.3, "electron_masses_by_direction_mₑ": {"normal to the bc plane": 5.3, "along b": 6.8, "along c": 37}, "electron_density_of_states_mass_mₑ": 6.3, "effective_density_of_conduction_states_at_300_K_per_cm3": 4e+20, "conduction_bottom_at": "Γ", "distance_to_the_next_conduction_band_of_its_spin_eV": 0.1, "hole_mass_mₑ": 6.4, "hole_masses_by_direction_mₑ": {"along b": 5.3, "at 6° from a": 6.4, "at 6° from the normal to the ab plane": 8.4}, "hole_density_of_states_mass_mₑ": 7.4, "effective_density_of_valence_states_at_300_K_per_cm3": 5e+20, "valence_top_at": "Γ", "distance_to_the_next_valence_band_of_its_spin_eV": 0.02}, "structure": {"cell": {"a": 8.918, "b": 9.093, "c": 6.33, "beta": 94.89}, "sites": [["Ca", "2a", 0, 0, 0], ["Ca", "4c", 0.1827, 0.5441, 0.6266], ["Ca", "4c", 0.1896, 0.6835, 0.1394], ["Co", "4c", 0.25, 0.8627, 0.7543], ["Sc", "2a", 0, 0.362, 0], ["Sc", "2b", 0, 0.874, 0.5], ["O", "4c", 0.0646, 0.7667, 0.7968], ["O", "4c", 0.0712, 0.4726, 0.2812], ["O", "4c", 0.1334, 0.0262, 0.6765], ["O", "4c", 0.1393, 0.197, 0.1443], ["O", "4c", 0.2144, 0.8008, 0.4672], ["O", "4c", 0.2251, 0.428, 0.9559]], "relaxed_in": "r²SCAN+U (U = 2.3 eV on Co)", "starting_structure": "a calculated one from the Materials Project"}, "ground_state": {"method": "r²SCAN+U", "program": "dft", "energy_above_hull_meV_per_atom": 71, "magnetic_order": "antiferromagnetic", "kind_of_order_is_decided_in_this_method": false}, "notes_on_the_results": {"notes": ["HSE06 puts the valence top at zone-boundary point k = (1, 0, −0.5), so the holes' masses may differ from these.", "The remaining notes are on the crystal's structure and ground state.", "The magnetic order is undecided, since the lowest states are too close to rank with confidence.", "The gap depends on the order: in r²SCAN+U and on the same k-points, another state, with a net moment of 2.0 μB per formula unit, has a gap that is 0.09 eV narrower."], "on_the_method": {"known_error": "We have no test on magnets or on bands as narrow as its electrons' and holes', whose masses depend strongly on the functional and the U, and whose real carriers often hop as small polarons."}}, "run_times": {"this_property": ["r²SCAN+U single point with band energies, 4 runs (21 atoms, 150 k-points, spin-polarised): from 94 s (bands at 296 k-points) to 1.9 min (bands at 320 k-points) on 16 vCPUs (AMD EPYC), summing to 7.1 min.", "BoltzTraP2, band interpolation and Boltzmann transport (21 atoms, 18 bands, 389 irreducible k-points): 9 s on 4 vCPUs (AMD EPYC).", "Together these used 1.9 vCPU-hours."]}}